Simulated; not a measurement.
{"formula": "Rb2RhF6", "space_group": "P-3m1", "property": "dielectric response", "method": {"name": "r²SCAN finite displacements for the vibrations and the Born charges, by forces and Berry phases, and HSE06 perturbation theory for the electronic permittivity, at 0 K, in its magnetic order", "program": "dft", "known_error": "In our tests of this method on magnetic insulators in which HSE06 gave a value, most of them with a U, the electronic permittivity was typically 5% from the measured one (12 crystals, whose mean errors reached 10%), and the static one typically 7% (15, many measured at room temperature, whose mean errors reached 21%), but no tested crystal had a moment on a 4d or 5d metal."}, "notes": ["Perturbation theory here doesn't take r²SCAN with spin, so the electronic permittivity is HSE06's, on the same structure.", "The indices and the reflectance, at normal incidence, hold well below the gap and above the vibrations, and the polarisability is by Clausius and Mossotti's relation. A single permittivity is a mean over directions, and the single index and the reflectance follow from the mean electronic permittivity. The principal indices are listed lowest first, and the birefringence is their spread.", "Tensors have x along a and y in the plane of a and b, and a Born tensor is that of the atom at its site's listed position, with a row for each direction of the field.", "The listed frequencies are harmonic, at Γ and transverse, with each degenerate set given once. Stability away from Γ wasn't calculated.", "The remaining notes are on the crystal's structure and ground state.", "r²SCAN can choose the wrong magnetic order, or give one to a crystal that really has none."], "caution": "Some of these results are doubtful; see the notes after them.", "values": {"static_permittivity": 5.8, "electronic_permittivity": 2.37, "ionic_permittivity": 3.44, "refractive_index": 1.54, "principal_refractive_indices": [1.518, 1.548, 1.548], "birefringence": 0.03, "reflectance_below_the_gap": 0.045, "electronic_polarisability_Å3_per_formula_unit": 10.8, "static_permittivity_tensor": [[5.67, 0, 0], [0, 5.67, 0], [0, 0, 6.06]], "electronic_permittivity_tensor": [[2.4, 0, 0], [0, 2.4, 0], [0, 0, 2.3]], "born_charges_e": [{"site": "Rb", "mean": 1.32, "tensor": [[1.36, 0, 0], [0, 1.36, 0], [0, 0, 1.24]]}, {"site": "Rh", "mean": 3.17, "tensor": [[3.24, 0, 0], [0, 3.24, 0], [0, 0, 3.04]]}, {"site": "F", "mean": -0.97, "tensor": [[-1.2, 0.36, 0.43], [0.36, -0.78, -0.25], [0.47, -0.27, -0.92]]}], "infrared_active_frequencies_cm-1": [81, 102, 214, 247, 290, 570, 577], "permittivity_that_each_adds": [1.06, 1.81, 0.01, 0.05, 0.05, 0.14, 0.3], "other_optical_frequencies_cm-1": [66, 74, 98, 99, 233, 234, 265, 330, 577], "highest_polar_longitudinal_frequency_cm-1": 631}, "structure": {"cell": {"a": 5.913, "c": 4.778}, "sites": [["Rb", "2d", "1/3", "2/3", 0.2899], ["Rh", "1a", 0, 0, 0], ["F", "6i", 0.1562, 0.8438, 0.7771]], "relaxed_in": "r²SCAN", "starting_structure": "a calculated one from the Materials Project"}, "ground_state": {"method": "r²SCAN", "program": "dft", "energy_above_hull_meV_per_atom": 0, "magnetic_order": "antiferromagnetic"}, "notes_on_the_results": {"notes": ["Of the 3.44 that the ions add to the mean permittivity, 1.81 comes from the vibration at 102 cm⁻¹ (kinetic energy 56% Rb, 23% F and 21% Rh), 1.06 from that at 81 cm⁻¹ (56% Rb, 22% Rh and 22% F) and 0.30 from that at 577 cm⁻¹ (66% F and 34% Rh). The polar vibrations' mean frequency, weighted by what each adds and taken over inverse squares, is 100 cm⁻¹.", "The lowest optical vibration's kinetic energy is 57% F and 43% Rb, and the highest one's 100% F.", "Where the gap without exact exchange is narrow or closed, as it is here, HSE06's electronic permittivity can be far off.", "The structure's symmetry forbids piezoelectricity.", "For comparison, the crystal was relaxed again and calculated wholly in PBEsol, with a U of 3.5 eV on Rh. Its volume there is 0.6% larger. Its gap on the k-mesh is then 1.17 eV. That gives a mean electronic permittivity of 2.55 and a static one of 7.14, with the lowest vibration at 60 cm⁻¹. That relaxation, and any run in PBEsol with phonons or Berry phases, count in this record's times, but not in its values.", "The remaining notes are on the crystal's structure and ground state.", "Learned potentials relaxed some other structures of this formula and put them higher, and DFT didn't calculate them, so one may still be lower.", "Without a U, the gap in r²SCAN of a compound with moments on an open d shell can be several times too narrow.", "The ground state leaves out spin–orbit coupling, which is strong on Rh, and can change or remove the moments, and with them the order and any gap."]}, "run_times": {"this_property": ["r²SCAN finite-difference Γ-point phonons with their ground state (18 atoms, 196 k-points, spin-polarised): 4.6 min on 16 vCPUs (AMD EPYC).", "r²SCAN single point with Berry-phase polarisation, 8 runs (18 atoms, 196 k-points, spin-polarised): 8 to 55 s each on 16 vCPUs (AMD EPYC), summing to 4.4 min.", "HSE06 single point (18 atoms, 36 k-points, spin-polarised): 30 s on 16 vCPUs (AMD EPYC).", "HSE06 DFPT permittivity and Born charges with their ground state (18 atoms, 36 k-points, further k-points of its own for the field's response, spin-polarised): 9.0 min on 32 vCPUs (Intel Xeon).", "PBEsol+U single point, 5 runs (18 atoms, spin-polarised): from 6 s (36 k-points, light settings) to 19 s (196 k-points) on 4 vCPUs (AMD EPYC), summing to 53 s.", "PBEsol+U search for the lowest filling of the orbitals, 2 runs (18 atoms, 9 k-points, spin-polarised, light settings): 3 to 23 s each on 4 vCPUs (AMD EPYC).", "PBEsol+U relaxation (18 atoms, 36 k-points, spin-polarised, 6 steps): 14 s on 4 vCPUs (AMD EPYC).", "PBEsol+U single point with band energies, 2 runs (18 atoms, 196 k-points, spin-polarised): 8 s (bands at 9 k-points) and 13 s (bands at 47 k-points) on 16 vCPUs (AMD EPYC).", "PBEsol+U DFPT Γ-point phonons, permittivity and Born charges with their ground state (18 atoms, 108 k-points, further k-points of its own for the field's response, spin-polarised): 1.8 min on 16 vCPUs (AMD EPYC).", "Together these used 8.0 vCPU-hours."]}}